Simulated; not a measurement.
{"formula": "Sr2ZnRhO6", "space_group": "I4/m", "property": "electric field gradients and quadrupole couplings", "method": {"name": "r²SCAN", "program": "dft", "known_error": "In our tests on 74 crystals, none a known magnet or with a U, 83 quadrupole couplings lay typically 10% from the measured ones, but small ones can be far off, and in four salts with nearly degenerate d orbitals Fe's Mössbauer splittings were mostly 1.6 to 3 times too large."}, "notes": ["The gradients are for atoms at rest. Vzz is the tensor's principal value of largest size. A coupling is the size of eQVzz/h, for the isotope's tabulated quadrupole moment Q (Stone, IAEA, INDC(NDS)-0833, 2021). A site's number counts its element's sites in the structure's order.", "The gradients are those of the magnetic state, whose order, uneven filling of the orbitals or slight distortion can give a site a gradient or an asymmetry that the structure's symmetry forbids. Where it makes a site's atoms differ, the largest is given. An NQR line leaves out the hyperfine field of that order, which would split it.", "The remaining notes are on the crystal's structure and ground state.", "r²SCAN can choose the wrong magnetic order, or give one to a crystal that really has none."], "caution": "The crystal's structure or ground state is in some doubt; see the notes after the results.", "values": {"sites": {"Sr": {"Vzz_1e21_V_per_m2": -4.12, "asymmetry": 0.0, "isotope": "87Sr", "quadrupole_coupling_size_MHz": 30.3, "highest_NQR_line_MHz": 5.06}, "Zn": {"Vzz_1e21_V_per_m2": 1.38, "asymmetry": 0.0, "Vzz_axis": "along c (towards a neighbouring O)", "isotope": "67Zn", "quadrupole_coupling_size_MHz": 4.06, "highest_NQR_line_MHz": 1.22}, "Rh": {"Vzz_1e21_V_per_m2": 1.49, "asymmetry": 0.0}, "O1": {"Vzz_1e21_V_per_m2": 9.68, "asymmetry": 0.0, "isotope": "17O", "quadrupole_coupling_size_MHz": 5.99, "highest_NQR_line_MHz": 1.8}, "O2": {"Vzz_1e21_V_per_m2": 9.54, "asymmetry": 0.03, "isotope": "17O", "quadrupole_coupling_size_MHz": 5.9, "highest_NQR_line_MHz": 1.77}}}, "structure": {"cell": {"a": 5.522, "c": 8.014}, "sites": [["Sr", "4d", 0, 0.5, 0.25], ["Zn", "2a", 0, 0, 0], ["Rh", "2b", 0, 0, 0.5], ["O", "4e", 0, 0, 0.2591], ["O", "8h", 0.2153, 0.2998, 0]], "relaxed_in": "r²SCAN", "starting_structure": "a calculated one from the Open Quantum Materials Database"}, "ground_state": {"method": "r²SCAN", "program": "dft", "energy_above_hull_meV_per_atom": 0, "magnetic_order": "antiferromagnetic"}, "notes_on_the_results": {"notes": ["The remaining notes are on the crystal's structure and ground state.", "The crystal's relaxation began in space group P-1 with 10 atoms in the primitive cell, and ended within 0.03 Å of the higher symmetry of space group I4/m.", "Without a U, the gap in r²SCAN of a compound with moments on an open d shell can be several times too narrow.", "The ground state leaves out spin–orbit coupling, which is strong on Rh, and can change or remove the moments, and with them the order and any gap."]}, "run_times": {"this_property": ["r²SCAN single point with electric field gradients (20 atoms, 150 k-points, spin-polarised): 21 s on 16 vCPUs (AMD EPYC)."]}}